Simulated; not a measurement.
{"formula": "CsTiSe2S", "space_group": "P-1", "property": "electric field gradients and quadrupole couplings", "method": {"name": "r²SCAN+rVV10", "program": "dft", "known_error": "In our tests on 74 crystals, 83 quadrupole couplings of various elements lay typically 10% from the measured ones, and within 25% four times in five, though small ones can be far off."}, "notes": ["The gradients are for atoms at rest. Vzz is the tensor's principal value of largest size. A coupling is the size of eQVzz/h, for the isotope's tabulated quadrupole moment Q (Stone, IAEA, INDC(NDS)-0833, 2021). A site's number counts its element's sites in the structure's order."], "caution": "Some of these results are doubtful; see the notes after them.", "structure": {"cell": {"a": 6.35, "b": 8.022, "c": 7.64, "alpha": 120.09, "beta": 108.21, "gamma": 96.68}, "sites": [["Cs", "2i", 0.2735, 0.1379, 0.3027], ["Ti", "2i", 0.2197, 0.5022, 0.9362], ["Se", "2i", 0.1859, 0.6024, 0.6673], ["Se", "2i", 0.3731, 0.2271, 0.8803], ["S", "2i", 0.1783, 0.6835, 0.2642]], "relaxed_in": "r²SCAN+rVV10", "starting_structure": "a guess, made by putting other elements into another crystal's structure, and relaxing or resizing it with learned potentials"}, "values": {"sites": {"Cs": {"Vzz_1e21_V_per_m2": 4.58, "asymmetry": 0.33, "isotope": "133Cs", "quadrupole_coupling_size_MHz": 0.379, "highest_NQR_line_MHz": 0.08}, "Ti": {"Vzz_1e21_V_per_m2": -1.91, "asymmetry": 0.98, "isotope": "49Ti", "quadrupole_coupling_size_MHz": 11.4, "highest_NQR_line_MHz": 2.18}, "Se1": {"Vzz_1e21_V_per_m2": 48.1, "asymmetry": 0.13}, "Se2": {"Vzz_1e21_V_per_m2": 6.45, "asymmetry": 0.13}, "S": {"Vzz_1e21_V_per_m2": 1.54, "asymmetry": 0.8, "isotope": "33S", "quadrupole_coupling_size_MHz": 2.58, "highest_NQR_line_MHz": 1.42}}}, "ground_state": {"method": "r²SCAN+rVV10", "program": "dft", "energy_above_hull_meV_per_atom": 4, "magnetic_order": "none"}, "notes_on_the_results": {"notes": ["Where the asymmetry is near 1, Vzz's sign and axis say little.", "The remaining notes are on the crystal's structure and ground state.", "The crystal's relaxation moved far from the starting structure.", "At its size, the gap in r²SCAN+rVV10 is typically 20 to 40% too narrow, by our tests, and can be under half the real one."]}, "run_times": {"this_property": ["r²SCAN+rVV10 single point with electric field gradients (10 atoms, 150 k-points): 27 s on 16 vCPUs (Intel Xeon)."]}}